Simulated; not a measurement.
{"formula": "Bi3O4Cl", "space_group": "C2/c", "property": "formation and cohesive energy", "units": {"formation energy": "eV per atom", "cohesive energy": "eV per atom"}, "notes": ["The measured volume is a single paper's, mostly at room temperature, and other papers' can differ from it by 1 or 2%.", "These energies are for 0 K, without zero-point motion, and without spin–orbit coupling unless their method names it.", "The starting structure is a measured one from the Crystallography Open Database, with 16 atoms in the primitive cell.", "A method without structure_from relaxed the crystal itself. Its time sums all of its runs on this crystal, with any search of magnetic orders. A method with structure_from starts from that ground state, whose runs its time leaves out, and so does one with relaxed_again_from, which then relaxes the crystal by its own method. Runs on elements and free atoms, which many crystals share, are mostly left out too. Machines differ, so like runs' times can differ severalfold. K-points are counted before symmetry."], "calculated": {"the local density approximation": [{"method": "LDA", "program": "our DFT code", "notes": ["Its PAW files were made for PBE, and in tests two programs' LDA formation energies typically differed by 0.01 eV per atom, and by 0.02 in oxides."], "values": {"formation energy": -1.505}, "volume_above_measured_percent": -11.2, "vCPU_hours": 0.15, "longest_run": "Our DFT code, LDA relaxation (16 atoms, 32 k-points, 9 steps): 14 s on 4 vCPUs (AMD EPYC)", "notes_on_the_results": {"notes": ["Its relaxed structure has space group P4/mmm."]}}], "GGAs": [{"method": "BLYP", "program": "our DFT code", "values": {"formation energy": -1.244}, "volume_above_measured_percent": 14.7, "vCPU_hours": 0.12, "longest_run": "Our DFT code, BLYP single point (16 atoms, 36 k-points, spin-polarised): 14 s on 4 vCPUs (AMD EPYC)"}, {"method": "PBE", "program": "VASP 6.6.1", "values": {"formation energy": -1.225}, "volume_above_measured_percent": 6.7}, {"method": "PBE", "program": "our DFT code", "values": {"formation energy": -1.232}, "volume_above_measured_percent": 6.7, "vCPU_hours": 0.11, "longest_run": "Our DFT code, PBE relaxation (16 atoms, 36 k-points, 9 steps): 14 s on 4 vCPUs (AMD EPYC)"}, {"method": "PBEsol", "program": "our DFT code", "values": {"formation energy": -1.278}, "volume_above_measured_percent": -1.5, "vCPU_hours": 0.097, "longest_run": "Our DFT code, PBEsol single point (16 atoms, 36 k-points, spin-polarised): 12 s on 4 vCPUs (AMD EPYC)"}, {"method": "PBEsol", "program": "VASP 6.6.1", "values": {"formation energy": -1.273}, "volume_above_measured_percent": -1.4}, {"method": "revPBE", "program": "our DFT code", "values": {"formation energy": -1.118}, "volume_above_measured_percent": 12.9, "vCPU_hours": 0.14, "longest_run": "Our DFT code, revPBE single point (16 atoms, 36 k-points, spin-polarised): 14 s on 4 vCPUs (AMD EPYC)"}, {"method": "RPBE", "program": "our DFT code", "values": {"formation energy": -1.122}, "volume_above_measured_percent": 15.5, "vCPU_hours": 0.17, "longest_run": "Our DFT code, RPBE relaxation (16 atoms, 36 k-points, 11 steps): 19 s on 4 vCPUs (AMD EPYC)"}], "GGAs with dispersion forces": [{"method": "BEEF-vdW", "program": "VASP 6.6.1", "values": {"formation energy": -1.29}, "volume_above_measured_percent": 9.0}, {"method": "optB86b-vdW", "program": "VASP 6.6.1", "values": {"formation energy": -1.373}, "volume_above_measured_percent": -0.1}, {"method": "optB88-vdW", "program": "VASP 6.6.1", "values": {"formation energy": -1.417}, "volume_above_measured_percent": 1.7}, {"method": "PBE+D3", "program": "our DFT code", "values": {"formation energy": -1.307}, "volume_above_measured_percent": 0.1, "vCPU_hours": 0.15, "longest_run": "Our DFT code, PBE+D3 relaxation (16 atoms, 36 k-points, 9 steps): 16 s on 4 vCPUs (AMD EPYC)"}, {"method": "rev-vdW-DF2", "program": "VASP 6.6.1", "values": {"formation energy": -1.355}, "volume_above_measured_percent": 0.8}, {"method": "revPBE+D3", "program": "our DFT code", "values": {"formation energy": -1.262}, "volume_above_measured_percent": -0.9, "vCPU_hours": 0.15, "longest_run": "Our DFT code, revPBE+D3 relaxation (16 atoms, 36 k-points, 9 steps): 15 s on 4 vCPUs (AMD EPYC)"}, {"method": "rVV10", "program": "VASP 6.6.1", "values": {"formation energy": -1.424}, "volume_above_measured_percent": -3.0, "notes_on_the_results": {"notes": ["Its relaxed structure has space group P4/mmm."]}}, {"method": "vdW-DF-cx", "program": "VASP 6.6.1", "values": {"formation energy": -1.348}, "volume_above_measured_percent": -7.6, "notes_on_the_results": {"notes": ["Its relaxed structure has space group P4/mmm."]}}, {"method": "vdW-DF2", "program": "VASP 6.6.1", "values": {"formation energy": -1.437}, "volume_above_measured_percent": 11.9}, {"method": "vdW-DF3-opt2", "program": "VASP 6.6.1", "values": {"formation energy": -1.385}, "volume_above_measured_percent": -0.3}], "meta-GGAs": [{"method": "LAK", "program": "VASP 6.6.1", "values": {"formation energy": -1.394}, "volume_above_measured_percent": 6.7}, {"method": "MS2", "program": "VASP 6.6.1", "values": {"formation energy": -1.241}, "volume_above_measured_percent": 0.1}, {"method": "revTPSS", "program": "VASP 6.6.1", "notes": ["In our tests this functional took one or more elements, which it isn't run on, to energies that seem too low by over 0.1 eV per atom. A compound could do the same."], "values": {"formation energy": -1.264}, "volume_above_measured_percent": 0.3}, {"method": "r²SCAN", "program": "our DFT code", "values": {"formation energy": -1.351, "cohesive energy": 3.79}, "volume_above_measured_percent": 2.3, "vCPU_hours": 0.12, "longest_run": "Our DFT code, r²SCAN relaxation (16 atoms, 36 k-points, 8 steps): 24 s on 4 vCPUs (Intel Xeon 6975P-C)"}, {"method": "r²SCAN", "program": "VASP 6.6.1", "values": {"formation energy": -1.347, "cohesive energy": 3.76}, "volume_above_measured_percent": 2.3}, {"method": "r²SCAN", "program": "ABINIT 10.8.3", "notes": ["With this program's PAW files, the formation energies of some oxides, nitrides and fluorides lay 0.04 to 0.07 eV per atom from another program's in tests."], "values": {"formation energy": -1.343}, "volume_above_measured_percent": 2.3}, {"method": "r²SCAN+D3", "program": "our DFT code", "values": {"formation energy": -1.391}, "volume_above_measured_percent": -0.2, "vCPU_hours": 0.21, "longest_run": "Our DFT code, r²SCAN+D3 single point with band energies (16 atoms, 32 k-points, bands at 85 k-points): 17 s on 16 vCPUs (AMD EPYC)"}, {"method": "r²SCAN+D4", "program": "our DFT code", "values": {"formation energy": -1.401}, "volume_above_measured_percent": 0.3, "vCPU_hours": 0.25, "longest_run": "Our DFT code, r²SCAN+D4 relaxation (16 atoms, 128 k-points, 2 steps): 19 s on 16 vCPUs (AMD EPYC)"}, {"method": "r²SCAN+rVV10", "program": "our DFT code", "values": {"formation energy": -1.41, "cohesive energy": 3.95}, "volume_above_measured_percent": -0.8, "vCPU_hours": 0.29, "longest_run": "Our DFT code, r²SCAN+rVV10 single point with band energies (16 atoms, 32 k-points, bands at 85 k-points): 23 s on 16 vCPUs (AMD EPYC)"}, {"method": "SCAN", "program": "VASP 6.6.1", "values": {"formation energy": -1.204}, "volume_above_measured_percent": 0.6}, {"method": "r²SCAN+rVV10, corrected for spin–orbit coupling", "program": "our DFT code", "structure_from": "r²SCAN+rVV10", "spin_orbit_shift_from": {"formation energy": "r²SCAN+rVV10+SOC in our DFT code"}, "values": {"formation energy": -1.251}, "vCPU_hours": 0.22, "longest_run": "Our DFT code, r²SCAN+rVV10+SOC single point with band energies (16 atoms, 24 k-points, with a search for the band edges over many further k-points): 25 s on 16 vCPUs (AMD EPYC)"}, {"method": "r²SCAN, corrected for spin–orbit coupling", "program": "our DFT code", "structure_from": "r²SCAN", "spin_orbit_shift_from": {"formation energy": "r²SCAN+SOC in our DFT code"}, "values": {"formation energy": -1.19}, "vCPU_hours": 0.036, "H100_GPU_hours": 0.00095, "longest_run": "Our DFT code, r²SCAN+SOC single point with band energies (16 atoms, 20 k-points, bands at 11 k-points): 32 s on 4 vCPUs (Intel Xeon 6975P-C)"}], "hybrid functionals": [{"method": "B3LYP", "program": "our DFT code", "values": {"formation energy": -1.251}, "volume_above_measured_percent": 10.1, "vCPU_hours": 0.47, "longest_run": "Our DFT code, B3LYP relaxation (16 atoms, 9 k-points, 8 steps): 35 s on 16 vCPUs (AMD EPYC)"}, {"method": "HSE06", "program": "our DFT code", "values": {"formation energy": -1.186}, "volume_above_measured_percent": 3.8, "vCPU_hours": 0.65, "longest_run": "Our DFT code, HSE06 single point with band energies (16 atoms, 20 k-points, bands at 2 k-points): 50 s on 16 vCPUs (Intel Xeon)"}, {"method": "HSE06", "program": "VASP 6.6.1", "values": {"formation energy": -1.181}, "volume_above_measured_percent": 4.0}, {"method": "HSE06+D3", "program": "our DFT code", "values": {"formation energy": -1.249}, "volume_above_measured_percent": -3.0, "vCPU_hours": 0.54, "longest_run": "Our DFT code, HSE06+D3 relaxation (16 atoms, 20 k-points, 7 steps): 51 s on 16 vCPUs (AMD EPYC)"}, {"method": "HSEsol", "program": "our DFT code", "values": {"formation energy": -1.231}, "volume_above_measured_percent": -1.6, "vCPU_hours": 1.7, "longest_run": "Our DFT code, HSEsol relaxation (16 atoms, 9 k-points, 9 steps): 5.2 min on 16 vCPUs (Intel Xeon)"}, {"method": "PBE0", "program": "our DFT code", "values": {"formation energy": -1.204}, "volume_above_measured_percent": 3.5, "vCPU_hours": 0.4, "longest_run": "Our DFT code, PBE0 relaxation (16 atoms, 9 k-points, 7 steps): 32 s on 16 vCPUs (AMD EPYC)"}, {"method": "r²SCAN0", "program": "our DFT code", "values": {"formation energy": -1.275}, "volume_above_measured_percent": 1.2, "vCPU_hours": 0.47, "longest_run": "Our DFT code, r²SCAN0 relaxation (16 atoms, 9 k-points, 7 steps): 51 s on 16 vCPUs (AMD EPYC)"}, {"method": "r²SCANh", "program": "our DFT code", "values": {"formation energy": -1.32}, "volume_above_measured_percent": 1.9, "vCPU_hours": 0.47, "longest_run": "Our DFT code, r²SCANh relaxation (16 atoms, 9 k-points, 6 steps): 44 s on 16 vCPUs (AMD EPYC)"}, {"method": "HSE06, corrected for spin–orbit coupling", "program": "our DFT code", "structure_from": "HSE06", "spin_orbit_shift_from": {"formation energy": "r²SCAN+SOC in our DFT code"}, "values": {"formation energy": -1.025}, "vCPU_hours": 0.52, "longest_run": "Our DFT code, HSE06+SOC single point with band energies (16 atoms, 15 k-points, bands at 2 k-points): 48 s on 32 vCPUs (AMD EPYC)"}]}, "without_a_value": [{"methods": ["AM05 in VASP"], "why": "It ran, and gave no value of this that we count. Its report says: Elemental O couldn't be calculated in AM05, so there is no formation energy."}, {"methods": ["r²SCAN-L in VASP"], "why": "Our set-up doesn't run it."}, {"methods": ["OFR2 in VASP"], "why": "Our set-up doesn't run it."}]}